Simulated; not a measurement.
{"formula": "Zn2NBr", "space_group": "Pna2_1", "property": "Seebeck coefficient against doping and temperature", "of": {"carriers": "electrons"}, "method": {"name": "Boltzmann equation at a constant relaxation time, on r²SCAN's bands with spin–orbit coupling", "program": "The DFT code and BoltzTraP2 26.3.1", "known_error": "In our only tests with gaps over 1 eV in r²SCAN, on three oxides and TiCoSb, whose gaps reach 2.2 eV, it fell short of all 14 measured coefficients, typically by a third."}, "notes": ["BoltzTraP2 interpolated the bands from 106 k-points that symmetry leaves distinct, and misses further points near the edges by about 2 meV.", "Each mass is that of one parabolic band with as many electrons and the same conductivity or Seebeck coefficient.", "The values without an axis are for grains of all orientations side by side.", "While one sign of carrier conducts, the coefficient depends on how the relaxation time changes with energy, and not on its length. The second set of values has scattering in proportion to the density of states, which in doped crystals missed measurements by more, nearly always falling short, and sometimes had the wrong sign.", "The highest power factor is sought among the dopings of 10¹⁷ to 10²¹ per cm³ that give the coefficient the carriers' own sign, and leave the Fermi level within 0.5 eV of the gap.", "Doping only moves the Fermi level in the static crystal's bands, which is crude at 10²¹ per cm³. Phonon drag and polarons are left out, and whether the crystal can be so doped or so heated isn't calculated.", "The remaining notes are on the crystal's structure and ground state.", "The gap in r²SCAN is typically 20 to 30% too narrow, by our tests."], "caution": "Some of these results are doubtful; see the notes after them.", "structure": {"cell": {"a": 6.207, "b": 7.639, "c": 6.087}, "sites": [["Zn", "4a", 0.0076, 0.0118, 0], ["Zn", "4a", 0.1252, 0.6789, 0.2236], ["N", "4a", 0.0726, 0.1275, 0.7384], ["Br", "4a", 0.0845, 0.6156, 0.7423]], "relaxed_in": "r²SCAN", "starting_structure": "a calculated one from the Materials Project"}, "values": {"net_doping_per_cm3": [1e+18, 1e+19, 1e+20, 1e+21], "seebeck_coefficient_microvolt_per_K": {"300 K": [-310, -133, -35, null], "600 K": [-400, -210, -69, null], "900 K": [-454, -261, -100, null]}, "seebeck_coefficient_with_scattering_by_density_of_states_microvolt_per_K": {"300 K": [-261, -96, -18, null], "600 K": [-349, -163, -37, null], "900 K": [-401, -209, -58, null]}, "seebeck_coefficient_by_axis_microvolt_per_K": {"a": {"300 K": [-310, -133, -35, null], "600 K": [-400, -210, -69, null], "900 K": [-454, -260, -99, null]}, "b": {"300 K": [-310, -133, -35, null], "600 K": [-400, -210, -69, null], "900 K": [-454, -261, -100, null]}, "c": {"300 K": [-310, -133, -36, null], "600 K": [-401, -211, -70, null], "900 K": [-455, -262, -101, null]}}, "conductivity_over_relaxation_time_1e18_per_ohm_m_s": {"300 K": [0.12, 1.1, 9.8, null], "600 K": [0.11, 1.1, 9.6, null], "900 K": [0.11, 1.0, 9.4, null]}, "conductivity_over_relaxation_time_by_axis_1e18_per_ohm_m_s": {"a": {"300 K": [0.11, 1.1, 9.2, null], "600 K": [0.1, 1.0, 9.1, null], "900 K": [0.1, 0.99, 8.9, null]}, "b": {"300 K": [0.12, 1.2, 10, null], "600 K": [0.11, 1.1, 9.9, null], "900 K": [0.11, 1.1, 9.7, null]}, "c": {"300 K": [0.12, 1.1, 10, null], "600 K": [0.11, 1.1, 9.9, null], "900 K": [0.11, 1.1, 9.7, null]}}, "fermi_level_above_the_conduction_band_bottom_eV": {"300 K": [-0.02, 0.06, 0.3, null], "600 K": [-0.11, 0.03, 0.29, null], "900 K": [-0.21, -0.02, 0.28, null]}, "conductivity_mass_in_electron_masses": {"300 K": [0.24, 0.25, 0.29, null], "600 K": [0.26, 0.26, 0.29, null], "900 K": [0.27, 0.27, 0.3, null]}, "seebeck_mass_in_electron_masses": {"300 K": [0.24, 0.24, 0.25, null], "600 K": [0.24, 0.24, 0.26, null], "900 K": [0.25, 0.25, 0.26, null]}, "highest_power_factor_over_relaxation_time_1e10_W_per_m_K2_s": {"300 K": 2.0, "600 K": 5.5, "900 K": 9.9}, "doping_at_that_power_factor_per_cm3": {"300 K": 1e+19, "600 K": 3e+19, "900 K": 5e+19}, "seebeck_coefficient_at_that_power_factor_microvolt_per_K": {"300 K": -136, "600 K": -134, "900 K": -136}, "gap_of_these_bands_eV": 2.51}, "ground_state": {"method": "r²SCAN", "program": "dft", "energy_above_hull_meV_per_atom": 0, "magnetic_order": "none"}, "notes_on_the_results": {"notes": ["The bands have a gap of 2.51 eV, against a gap of 2.54 eV without spin–orbit coupling.", "Within 0.3 eV of their bottom, the conduction bands have minima at Γ (one valley).", "A null Seebeck coefficient at one doping is where the Fermi level would lie over 0.5 eV beyond the gap, which wasn't calculated."]}, "run_times": {"this_property": ["r²SCAN+SOC single point with band energies, 3 runs (16 atoms, 36 k-points): from 42 s (bands at 26 k-points) to 91 s (bands at 72 k-points) on 16 vCPUs (Intel Xeon), summing to 3.0 min.", "BoltzTraP2, band interpolation and Boltzmann transport (16 atoms, 26 bands, 106 irreducible k-points): 3 s on 4 vCPUs (AMD EPYC).", "BoltzTraP2, band interpolation and search for valleys (16 atoms, 26 bands, 106 irreducible k-points): 2 s on 4 vCPUs (AMD EPYC).", "Together these used 48 vCPU-minutes."]}}